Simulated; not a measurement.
{"formula": "TaTe4", "space_group": "P4/mcc", "property": "surface energy and work function", "of": {"face": "(2 1 0)", "termination": "Te, with Te at 0.54 Å, half a plane of Te at 0.83 Å and Te at 2.20 Å beneath it as cut"}, "method": {"name": "r²SCAN+rVV10 on a slab", "program": "dft", "known_error": "In our r²SCAN tests, work functions were 0.2 eV too low on average and up to 0.7 (37 faces of 16 crystals), and five elements' mean surface energies within 21% of measurement; compounds' are untested."}, "notes": ["The surface stress is rough: in our test on one face of a metal, it went from 0.8 to 1.9 N/m with the mesh and the thickness.", "The cut isn't flat, but goes round some atoms.", "The cut breaks 6.0 Te–Te (2.96 Å) bonds per nm², for the two new faces together.", "The slab is bare and stoichiometric. A learned potential (PET-OMat) chose its cut and starting positions, from which r²SCAN+rVV10 relaxed it. A reconstruction may have been missed, and no other thickness was tried.", "The values leave out spin–orbit coupling.", "The remaining notes are on the crystal's structure and ground state.", "A real form can lie above another if it is made at high pressure or temperature. DFT can also misrank two forms, as r²SCAN puts rutile above anatase, and hcp Co above bcc."], "caution": "Some of these results are doubtful; see the notes after them.", "structure": {"cell": {"a": 6.551, "c": 6.859}, "sites": [["Ta", "2a", 0, 0, 0.25], ["Te", "8m", 0.1419, 0.3243, 0]], "relaxed_in": "r²SCAN+rVV10", "starting_structure": "a calculated one from the Materials Project", "slab": {"atoms": 40, "thickness_A": 11.7, "surface_cell": {"a": 6.86, "b": 14.65, "gamma": 90.0}}}, "values": {"surface_energy_J_per_m2": 0.3, "work_function_eV": 4.21, "tensile_surface_stress_averaged_over_directions_N_per_m": 0.2, "outer_atoms_move_out_from_slab_middle_A": {"Te": -0.3}}, "ground_state": {"method": "r²SCAN+rVV10", "program": "dft", "energy_above_hull_meV_per_atom": 17, "magnetic_order": "none"}, "notes_on_the_results": {"notes": ["The atoms of so soft a crystal can stay where the learned potential left them, with forces under the limit, so the outer atoms' moves are unsure.", "The remaining notes are on the crystal's structure and ground state.", "The crystal lies 17 meV per atom above another structure of this formula, one from the Materials Project in space group P4/ncc."]}, "run_times": {"this_property": ["The learned potential PET-OMat, first guess at the structure, which DFT may not use (10 atoms): 13 s on 4 vCPUs (AMD EPYC).", "The learned potential PET-OMat, screening and relaxations of candidate slabs, 3 runs (at most 112 atoms): from 47 s (1 face) to 3.2 min (13 faces) on 16 vCPUs (AMD EPYC), summing to 5.3 min.", "r²SCAN+rVV10 relaxation in a fixed cell, 3 runs (cell with vacuum): from 32 s (20 atoms, 36 k-points, 6 steps) to 2.3 min (40 atoms, 18 k-points, 10 steps) on 16 vCPUs (AMD EPYC), summing to 3.7 min.", "r²SCAN+rVV10 single point, 6 runs: from 16 s (10 atoms, 720 k-points) to 82 s (10 atoms, 736 k-points) on 16 vCPUs (AMD EPYC), summing to 4.0 min.", "Together these used 3.5 vCPU-hours.", "These runs were for 3 cuts of its faces together."]}}